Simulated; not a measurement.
{"formula": "Sb4O4(SO4)(OH)2", "space_group": "Pca2_1", "property": "point defect", "of": {"defect": "N on O's site", "site": ["O", "4a", 0.1165, 0.4905, 0.5859]}, "method": {"name": "r²SCAN supercell at one k-point, searched from several starting structures in PBEsol, corrected for its size, and set against HSE06's band edges", "program": "VASP 6.6.1, with our DFT code for the band edges and the permittivity, and pydefect 0.10.1 for the correction", "known_error": "Twenty-four acceptors' levels were 0.26 eV from measured ones on average, and mostly too deep; formation energies were 0.5 eV off for Schottky and Frenkel pairs, nearly all in halides, and a like calculation of neutral oxygen vacancies was 0.8 eV off."}, "notes": ["The remaining notes are on the crystal's structure and ground state.", "The gap in r²SCAN is typically 20 to 30% too narrow, by our tests."], "caution": "Some of these results are doubtful; see the notes after them.", "structure": {"cell": {"a": 5.803, "b": 11.308, "c": 15.024}, "sites": [["Sb", "4a", 0.0209, 0.1382, 0], ["Sb", "4a", 0.0529, 0.3586, 0.4839], ["Sb", "4a", 0.1032, 0.4124, 0.1586], ["Sb", "4a", 0.1545, 0.0928, 0.3188], ["O", "4a", 0.0383, 0.2916, 0.7703], ["O", "4a", 0.0717, 0.0104, 0.8844], ["O", "4a", 0.1165, 0.4905, 0.5859], ["O", "4a", 0.1543, 0.8879, 0.2201], ["O", "4a", 0.1477, 0.7515, 0.8176], ["O", "4a", 0.1847, 0.294, 0.0668], ["O", "4a", 0.2044, 0.1922, 0.428], ["O", "4a", 0.2233, 0.0369, 0.0714], ["O", "4a", 0.2193, 0.4475, 0.9134], ["O", "4a", 0.2268, 0.698, 0.6635], ["H", "4a", 0.1382, -0.0154, 0.111], ["H", "4a", 0.1408, 0.3976, 0.8702], ["S", "4a", 0.1818, 0.7623, 0.244]], "relaxed_in": "r²SCAN", "starting_structure": "a measured one from the Crystallography Open Database"}, "values": {"host_band_gap_eV": 4.65, "stable_charges": [1, 0, -1], "further_charges_may_be_stable": true, "transition_levels": [{"charges": "+1/0", "above_valence_band_eV": 0.51, "below_conduction_band_eV": 4.14}, {"charges": "0/-1", "above_valence_band_eV": 0.95, "below_conduction_band_eV": 3.7}], "formation_energy_with_fermi_level_at_valence_band_top_eV": {"+1": 3.21, "0": 3.73, "-1": 4.68}, "formation_energy_with_fermi_level_in_mid_gap_eV": 2.35, "growth_for_these_energies": {"chemical_potentials_from_elements_at_0_K_eV": {"N": -1.03, "O": -1.78}, "in_equilibrium_with": ["N₂ gas at 1000 K and 1 bar", "solid SbO₂ from the Materials Project", "solid Sb₆O₇(SO₄)₂ from the Materials Project", "solid Sb₂O₂(SO₄) (structure by analogy)"]}, "unpaired_electrons": {"+1": 0, "0": 1, "-1": 0}}, "ground_state": {"method": "r²SCAN", "program": "our DFT code", "energy_above_hull_meV_per_atom": 0, "magnetic_order": "none"}, "notes_on_the_results": {"notes": ["Charges from +1 to −3 were calculated, in a supercell of 136 atoms whose images lie 11.6 Å apart. There, at one mean-value k-point, away from Γ, VASP relaxed 21 defect structures with PBEsol, and then, with r²SCAN, the best at each charge that the defect held. A relaxation stops, often at its first step in the second functional, once it is predicted to gain under 4 meV more in the first or 8 meV in the second, and that gain is counted. One that runs out of steps may have up to 50 meV left. The size correction (after Kumagai and Oba) uses a static permittivity of 13 to 26 by axis. Of three sites it is on the one that is lowest at a charge of −1, by 0.01 and 0.24 eV in PBEsol. Its other charges were started only there, and on another site its levels may differ. Of the ten sites that O has, only three were calculated.", "Aligned by the mean electrostatic potential, HSE06's valence-band top lies 0.46 eV below r²SCAN's, and its conduction-band bottom 0.30 eV above r²SCAN's, whose gap is 3.89 eV with the supercell's settings. These values leave out spin–orbit coupling, which narrows the ground state's gap by 0.04 eV. Unless it is said below, a deep level stays put while those edges move, so its depth changes by that edge's shift.", "At a charge of −1, it has 3 Sb at 2.00 to 2.08 Å, where O had 3 Sb at 2.01 to 2.17 Å. At a charge of 0, with one unpaired electron and 65% of the atoms' spin on one N and one Sb, it has 3 Sb at 2.06 to 2.16 Å, where O had 3 Sb at 2.01 to 2.17 Å. At a charge of +1, it has 3 Sb at 1.96 to 2.16 Å, where O had 3 Sb at 2.01 to 2.17 Å, and one H atom has moved 1.1 Å off its site. At a charge of −3, it has 3 Sb at 1.99 to 2.08 Å, where O had 3 Sb at 2.01 to 2.17 Å, and one O atom has moved 0.9 Å towards the defect's site.", "By these energies the crystal can't form from H₂ and O₂ at 1000 K and 1 bar (−0.71 eV for H and −1.10 eV for O), so the growth that needs the least of those gases is taken, whether or not it is the best.", "The following capture's numbers are only for information, and aren't settled, since the energy of one of its two charges isn't. At a charge of −3 the defect can capture a hole from the valence-band top, which frees 3.11 eV. The atoms then move, by 7.3 amu^½ Å in mass-weighted distance, and give 1.05 eV to phonons, so the emission peaks at 2.06 eV. Of that relaxation, 0.07 eV is the correction for the cell's size, mostly for the ions' polarisation beyond it. The motion and its forces are only those within the cell. By the forces that set off that motion, the phonons' mean energy is 45 meV, and so the Huang–Rhys factor is 23. That makes the band 0.51 eV wide at half its height in the cold, and 0.61 eV at 300 K. The two states' parabolas cross 1.0 eV up, which is the classical barrier to capture without light. Any error in HSE06's gap passes into these energies. This capture is at the level (−2/−3), 3.11 eV above the valence-band top and 1.54 eV below the conduction-band bottom. That isn't among the levels above, since the state at a charge of −2 misses being stable by 0.41 eV where it comes nearest. In that state, with one unpaired electron and 59% of the atoms' spin on one Sb, it has 3 Sb at 1.99 to 2.08 Å, where O had 3 Sb at 2.01 to 2.17 Å.", "At a charge of −3, but for the move of the conduction-band bottom to HSE06's, electrons are bound hardly more deeply than in the perfect crystal, if at all, and may lie on the host. So that charge isn't counted. Whether a charge more negative than −1 is stable isn't known, since that turns on an energy that this method can't give.", "These numbers aren't settled, and are only for information. With the Fermi level at the valence-band top, the formation energy came out at 8.60 eV at a charge of −2 and 11.71 eV at −3. Counted from the valence-band top, the runs put the level (−1/−3) at 3.52 eV.", "By this method, the last hole at a charge of +1 is bound hardly more deeply, if at all, than one that traps itself in the perfect crystal, which gains 0.54 eV with its self-interaction avoided. So it may belong or pass to the host, and that charge may not be stable. Only the nearest neighbours are listed, so longer bonds may be left out. HSE06 often makes so wide a gap too narrow, by a few tenths of an eV or, in the widest, by over 2 eV, so levels may lie further from one edge or both than is given, and one just inside the true gap may be missed. The edges' error also passes into the formation energies of charged states, and of those with a shallow or localised carrier."]}, "run_times": {"this_property": ["Our DFT code, HSE06 single point (68 atoms, 6 k-points): 3.9 min on 32 vCPUs (AMD EPYC).", "Our DFT code, r²SCAN single point with band energies (68 atoms, 30 k-points, bands at 4 k-points): 46 s on 16 vCPUs (AMD EPYC).", "Our DFT code, r²SCAN DFPT Γ-point phonons, permittivity and Born charges with their ground state (68 atoms, 8 k-points, further k-points of its own for the field's response): 6.5 min on 16 vCPUs (AMD EPYC).", "pydefect, finite-size charge corrections, 33 runs: 2 to 6 s each on 4 vCPUs (AMD EPYC), summing to 1.9 min.", "Its runs, timed or not, include those on the perfect crystal, and any on an element, but not those behind its hull of competing phases."]}}